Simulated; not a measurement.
{"material": "amorphous SiO₂/largely crystalline HfO₂ with an oxide layer of 75% Lu and 25% Nb", "family": "dipole layers between amorphous silica and largely crystalline hafnia", "design": {"dopant": "Lu", "codopant": "Nb", "share": 25}, "added_cations_1e14_per_cm2": {"Lu": 5.44, "Nb": 1.81}, "method": "Learned potentials made this structure. NEP89 quenched the two films, and PET-MAD relaxed them, and then, with every mass set to 25 u, melted the middle of the stack at 5000 K, held it at 3200 K for 4.5 ps, cooled it to 1400 K in 9 ps and then to 100 K, and relaxed it. r²SCAN at 500 eV (PAW, Γ point, dipole correction) then relaxed it for up to 12 steps, towards 0.12 eV/Å. Atoms tagged 0 stayed where the potentials put them, and those tagged 2 moved as one body. The undoped stacks' and crystalline oxides' values were calculated beforehand in the DFT code, with the same PAW files. A threshold shift is the vacuum step of a blank, which is the same stack with a layer of HfO₂, less this stack's.", "check_against_measurements": "This method missed its check: for six elements, differences between mean shifts were 0.32 V off, where 0.25 was allowed and predicting no change gives 0.44. That supports a large change's direction, and not its size. The other quantities are unchecked. No measured shift was compared for Lu. No measured shift was compared for Nb.", "limits": "There is no silicon channel, gate metal or fixed charge, and the layer was put at the interface by hand. The potentials have no explicit long-range electrostatics. PET-MAD's energies favour large dipoles more than r²SCAN's do, so it probably exaggerates differences between layers. The slab's free faces can set its gap. The melt's height is fixed by an assumed volume for each oxide, which the added thickness mostly repeats.", "note": "This is one small glass. Its step scatters from glass to glass by 0.6 to 1.2 V, depending on the layer, so only the mean of many is a prediction. A state's shares are as the DFT code divides it among the atoms, and another division would give other shares.", "zero_of_the_shifts": "The blank only adds HfO₂ to HfO₂, which should shift nothing, yet its vacuum step lies 0.26 ± 0.05 V from that of the stack with no layer, for an unknown cause. So the zero of these shifts is unsure by about that much, and those from the blank were mostly more negative than the measured ones. This layer's mean shift is negative from the blank and positive from the stack with no layer, so the calculation doesn't show which way it moves a threshold.", "threshold_shift_of_all_cells_V": {"mean": -0.088, "standard_error": 0.078, "cells": 126, "mean_from_the_stack_with_no_layer": 0.186}, "r2SCAN": {"vacuum_step_hafnia_less_silica_eV": -2.504, "slab_gap_eV": 3.158, "highest_filled_state_shares": {"O": 0.91, "Si": 0.01, "Hf": 0.03, "Lu": 0.05, "Nb": 0.0}, "lowest_empty_state_shares": {"O": 0.33, "Si": 0.01, "Hf": 0.05, "Lu": 0.01, "Nb": 0.6}, "threshold_shift_V": 0.933, "largest_force_left_eV_per_angstrom": 0.112, "dopants": {"Lu": {"effective_coordination_number": 4.79, "oxygen_bond_angstrom": 2.186, "share_of_its_oxygens_on_Si": 0.61, "share_of_its_oxygens_on_Hf": 0.35}, "Nb": {"effective_coordination_number": 4.91, "oxygen_bond_angstrom": 1.949, "share_of_its_oxygens_on_Si": 0.3, "share_of_its_oxygens_on_Hf": 0.4}}, "Si_O_Si_bridges": 42, "oxygens_on_one_Si": 13, "O_O_bonds": 0}, "structure_from_the_learned_potentials": {"cell_angstrom": [10.5, 10.5, 29.0], "elements": "O Si Si O O Si Si O O Si O O O O O O Si Si O O O O O Si O O O O O Si O O Si Si Si O O O O O Si O Si O O Si O Si O O O O O O Si Si Si O Si O Si O O O O O Si Si Si O O O O O O O Hf O O Hf Hf O Hf O Hf O O Hf O O O Hf O O Hf O Hf O O Hf O O O O Hf O O O Hf Hf O O O Hf O Hf O Hf O O O Hf O Hf O Hf O O O Hf O O Hf O O Hf O Hf O O O Hf O O O O Lu Lu O Nb Lu O O Lu O Lu O O O O O O O Nb O Lu", "tags": "0111011010010010000011001111000001011000110100110100011000110100110110001221211212112121121222211112112222122112222121112112211212111221221121221111111111111111111111", "positions_angstrom": [[3.617, 1.126, 7.265], [2.379, 3.317, 15.239], [9.112, 0.958, 11.873], [7.362, 0.662, 9.557], [2.63, 7.328, 5.438], [6.886, 5.871, 11.51], [3.632, 1.311, 11.134], [6.095, 4.151, 5.675], [7.198, 6.969, 12.681], [1.507, 3.139, 6.061], [9.418, 0.23, 5.892], [1.926, 8.268, 9.905], [2.141, 4.634, 5.822], [0.182, 6.115, 5.884], [6.163, 2.938, 10.039], [10.441, 2.784, 5.729], [6.279, 2.517, 5.865], [1.749, 6.162, 6.214], [7.219, 9.412, 6.744], [8.988, 1.961, 7.815], [2.751, 0.1, 11.773], [9.966, 1.612, 13.045], [2.459, 2.173, 5.164], [8.832, 9.543, 6.845], [6.454, 4.533, 12.298], [4.164, 8.73, 10.732], [9.325, 7.939, 10.539], [0.759, 9.327, 11.852], [9.32, 8.074, 6.448], [2.61, 7.685, 8.534], [4.846, 8.746, 6.205], [6.202, 2.205, 7.464], [6.778, 5.261, 6.666], [9.787, 8.632, 11.917], [9.443, 6.507, 6.82], [2.329, 1.967, 14.418], [7.604, 1.739, 11.926], [1.699, 2.822, 7.656], [9.465, 6.393, 8.452], [7.808, 2.2, 5.414], [2.807, 7.051, 13.792], [3.531, 2.67, 11.928], [3.26, 8.761, 5.981], [1.495, 6.98, 14.776], [5.09, 1.649, 5.149], [9.194, 1.832, 6.19], [2.94, 1.505, 9.683], [2.531, 8.954, 11.31], [9.324, 9.931, 8.343], [5.612, 6.494, 10.745], [3.969, 6.852, 8.847], [2.619, 8.9, 7.459], [6.53, 4.688, 8.165], [9.708, 1.208, 10.36], [6.545, 1.497, 10.658], [3.077, 2.262, 8.292], [6.088, 8.315, 7.111], [6.265, 6.781, 6.621], [9.481, 6.376, 10.09], [0.941, 4.086, 15.141], [3.602, 1.123, 5.634], [5.186, 0.795, 11.094], [8.343, 5.433, 6.321], [1.749, 6.509, 7.822], [8.777, 9.901, 12.156], [0.118, 5.721, 11.02], [5.746, 3.326, 8.542], [8.886, 0.84, 9.003], [4.975, 7.667, 9.84], [5.972, 8.356, 8.744], [3.092, 10.142, 5.131], [4.138, 3.494, 8.392], [4.519, 9.915, 19.415], [0.362, 7.839, 21.845], [0.41, 9.59, 23.8], [9.458, 7.696, 18.047], [1.776, 9.588, 22.325], [4.245, 7.222, 14.564], [1.135, 9.708, 15.189], [7.025, 2.581, 22.344], [0.062, 7.776, 19.699], [5.614, 0.836, 21.855], [5.646, 4.184, 19.711], [4.451, 2.226, 19.456], [9.617, 4.332, 23.436], [1.513, 7.881, 17.813], [8.469, 9.586, 23.865], [10.482, 4.568, 19.696], [9.121, 4.324, 18.196], [8.136, 4.331, 22.057], [2.0, 0.805, 18.376], [7.025, 6.082, 22.343], [3.212, 9.586, 23.86], [8.471, 6.086, 23.865], [1.776, 2.587, 22.322], [6.898, 9.5, 20.215], [5.627, 7.927, 19.705], [6.948, 2.62, 20.203], [8.914, 4.982, 13.968], [7.028, 9.583, 22.339], [9.502, 6.16, 20.2], [3.708, 7.582, 19.266], [5.655, 2.582, 23.816], [5.609, 4.331, 21.857], [1.775, 6.088, 22.325], [2.891, 7.839, 22.041], [9.25, 9.701, 16.46], [8.139, 7.833, 22.052], [9.615, 7.834, 23.435], [2.716, 6.1, 18.317], [6.303, 3.725, 17.874], [5.611, 7.827, 21.857], [8.47, 2.581, 23.869], [9.617, 0.835, 23.434], [5.656, 6.08, 23.816], [2.895, 9.43, 18.435], [0.359, 4.337, 21.844], [5.911, 0.823, 19.722], [8.391, 2.978, 15.916], [6.611, 5.842, 15.398], [0.412, 2.588, 23.801], [2.724, 2.797, 18.633], [9.624, 1.874, 18.844], [4.358, 4.336, 23.438], [5.654, 9.584, 23.806], [0.22, 8.317, 16.125], [1.521, 6.158, 20.075], [2.893, 0.836, 22.039], [1.365, 2.681, 20.182], [4.358, 7.835, 23.438], [9.384, 6.807, 15.661], [6.358, 6.056, 20.088], [0.395, 0.738, 19.736], [2.889, 4.34, 22.041], [0.411, 6.086, 23.802], [8.232, 9.303, 18.029], [0.364, 0.841, 21.843], [4.359, 0.834, 23.436], [5.777, 3.169, 14.395], [1.6, 9.426, 20.133], [8.142, 0.834, 22.049], [8.048, 2.61, 17.823], [3.212, 2.587, 23.852], [3.212, 6.089, 23.857], [4.064, 8.966, 16.762], [8.097, 5.605, 10.509], [1.281, 0.434, 13.553], [5.221, 4.252, 16.07], [1.328, 4.535, 18.102], [7.873, 6.9, 14.436], [4.375, 4.216, 12.9], [2.673, 5.741, 12.821], [6.475, 8.123, 17.859], [9.726, 4.688, 16.117], [2.748, 8.308, 12.799], [0.39, 5.688, 13.107], [7.123, 0.728, 18.102], [9.578, 9.685, 19.592], [9.689, 7.6, 13.196], [4.384, 6.178, 17.043], [6.836, 8.348, 15.162], [3.5, 4.418, 14.809], [3.113, 3.009, 16.719], [5.236, 7.693, 16.112], [3.75, 4.602, 19.186], [7.706, 3.222, 13.717]]}, "structure_after_r2SCAN": {"cell_angstrom": [10.5, 10.5, 29.0], "elements": "O Si Si O O Si Si O O Si O O O O O O Si Si O O O O O Si O O O O O Si O O Si Si Si O O O O O Si O Si O O Si O Si O O O O O O Si Si Si O Si O Si O O O O O Si Si Si O O O O O O O Hf O O Hf Hf O Hf O Hf O O Hf O O O Hf O O Hf O Hf O O Hf O O O O Hf O O O Hf Hf O O O Hf O Hf O Hf O O O Hf O Hf O Hf O O O Hf O O Hf O O Hf O Hf O O O Hf O O O O Lu Lu O Nb Lu O O Lu O Lu O O O O O O O Nb O Lu", "tags": "0111011010010010000011001111000001011000110100110100011000110100110110001221211212112121121222211112112222122112222121112112211212111221221121221111111111111111111111", "positions_angstrom": [[3.617, 1.126, 7.265], [2.556, 3.251, 15.156], [9.124, 0.89, 11.848], [7.362, 0.648, 9.522], [2.63, 7.328, 5.438], [6.98, 5.848, 11.456], [3.652, 1.308, 11.114], [6.095, 4.151, 5.675], [7.369, 6.933, 12.611], [1.507, 3.139, 6.061], [9.418, 0.23, 5.892], [1.956, 8.269, 9.916], [2.141, 4.634, 5.822], [0.182, 6.115, 5.884], [6.166, 2.925, 10.042], [10.441, 2.784, 5.729], [6.279, 2.517, 5.865], [1.749, 6.162, 6.214], [7.219, 9.412, 6.744], [8.988, 1.961, 7.815], [2.797, 0.091, 11.774], [9.95, 1.563, 13.039], [2.459, 2.173, 5.164], [8.832, 9.543, 6.845], [6.605, 4.508, 12.258], [4.204, 8.688, 10.755], [9.417, 7.884, 10.537], [0.811, 9.33, 11.847], [9.32, 8.074, 6.448], [2.61, 7.685, 8.534], [4.846, 8.746, 6.205], [6.202, 2.205, 7.464], [6.778, 5.261, 6.666], [9.866, 8.598, 11.897], [9.443, 6.507, 6.82], [2.428, 1.897, 14.353], [7.618, 1.66, 11.892], [1.699, 2.822, 7.656], [9.465, 6.393, 8.452], [7.808, 2.2, 5.414], [2.965, 7.016, 13.733], [3.583, 2.675, 11.895], [3.26, 8.761, 5.981], [1.689, 6.907, 14.758], [5.09, 1.649, 5.149], [9.194, 1.832, 6.19], [2.931, 1.498, 9.681], [2.588, 8.95, 11.308], [9.324, 9.931, 8.343], [5.673, 6.463, 10.73], [3.969, 6.852, 8.847], [2.619, 8.9, 7.459], [6.53, 4.688, 8.165], [9.718, 1.177, 10.351], [6.549, 1.469, 10.627], [3.077, 2.262, 8.292], [6.088, 8.315, 7.111], [6.265, 6.781, 6.621], [9.554, 6.329, 10.066], [1.134, 4.045, 15.099], [3.602, 1.123, 5.634], [5.193, 0.763, 11.058], [8.343, 5.433, 6.321], [1.749, 6.509, 7.822], [8.816, 9.831, 12.142], [0.202, 5.65, 10.968], [5.746, 3.326, 8.542], [8.89, 0.837, 8.988], [5.0, 7.638, 9.835], [5.972, 8.356, 8.744], [3.092, 10.142, 5.131], [4.138, 3.494, 8.392], [4.798, 9.718, 19.323], [0.653, 7.638, 21.738], [0.702, 9.39, 23.692], [9.712, 7.512, 17.972], [2.068, 9.388, 22.218], [4.44, 7.148, 14.443], [1.352, 9.645, 15.225], [7.316, 2.381, 22.236], [0.352, 7.59, 19.597], [5.905, 0.636, 21.748], [5.911, 3.997, 19.597], [4.738, 2.031, 19.312], [9.908, 4.132, 23.328], [1.77, 7.711, 17.748], [8.76, 9.386, 23.758], [10.746, 4.353, 19.595], [9.349, 4.158, 18.119], [8.428, 4.131, 21.949], [2.274, 0.624, 18.275], [7.316, 5.882, 22.236], [3.503, 9.386, 23.752], [8.762, 5.885, 23.758], [2.067, 2.387, 22.215], [7.184, 9.299, 20.108], [5.883, 7.732, 19.594], [7.22, 2.432, 20.102], [9.089, 4.912, 13.894], [7.32, 9.383, 22.232], [9.805, 5.964, 20.106], [3.969, 7.394, 19.176], [5.946, 2.381, 23.708], [5.901, 4.131, 21.75], [2.066, 5.888, 22.218], [3.182, 7.638, 21.934], [9.434, 9.532, 16.379], [8.431, 7.633, 21.944], [9.906, 7.634, 23.328], [2.97, 5.921, 18.213], [6.565, 3.56, 17.762], [5.902, 7.627, 21.749], [8.761, 2.381, 23.761], [9.909, 0.635, 23.327], [5.947, 5.88, 23.708], [3.172, 9.25, 18.337], [0.651, 4.137, 21.736], [6.187, 0.629, 19.619], [8.61, 2.855, 15.824], [6.801, 5.758, 15.326], [0.704, 2.387, 23.693], [3.003, 2.617, 18.522], [9.906, 1.76, 18.808], [4.65, 4.135, 23.33], [5.946, 9.384, 23.699], [0.463, 8.183, 16.061], [1.809, 5.959, 19.991], [3.185, 0.636, 21.932], [1.68, 2.49, 20.094], [4.65, 7.634, 23.33], [9.574, 6.712, 15.577], [6.63, 5.861, 19.985], [0.676, 0.564, 19.626], [3.181, 4.14, 21.934], [0.702, 5.885, 23.694], [8.471, 9.11, 17.958], [0.656, 0.641, 21.736], [4.651, 0.634, 23.328], [5.95, 3.076, 14.291], [1.885, 9.251, 20.051], [8.433, 0.634, 21.941], [8.304, 2.446, 17.723], [3.504, 2.387, 23.744], [3.504, 5.888, 23.749], [4.317, 8.843, 16.667], [8.172, 5.556, 10.45], [1.328, 0.364, 13.56], [5.433, 4.12, 15.98], [1.577, 4.359, 18.018], [8.075, 6.819, 14.35], [4.523, 4.207, 12.794], [2.816, 5.731, 12.738], [6.714, 7.932, 17.762], [9.89, 4.606, 16.05], [2.788, 8.313, 12.811], [0.55, 5.632, 13.027], [7.409, 0.557, 18.021], [9.875, 9.513, 19.48], [9.846, 7.553, 13.172], [4.596, 6.035, 16.928], [7.033, 8.264, 15.08], [3.681, 4.341, 14.722], [3.332, 2.892, 16.61], [5.467, 7.56, 15.99], [4.022, 4.421, 19.077], [7.887, 3.132, 13.64]]}, "run_times": ["melt and quench of 2 cells with the learned potential PET-MAD, 64 runs (166 atoms): 3,004 to 6,030 s each on 4 vCPUs (AMD EPYC).", "r²SCAN relaxation, 127 runs (166 atoms): 113 to 1,209 s each on 16 vCPUs (AMD EPYC, Intel Xeon).", "HSE06 single point, 4 runs (166 atoms): 428 to 587 s each on 16 vCPUs (AMD EPYC)."]}